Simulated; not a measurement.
{"series": "On LaCl₃(10-10), one La atom takes one OCH₃ after another", "what_changes": "their number", "about": "These values are gathered from the members' own records, and the series may have further members that aren't given here. A pair of members is compared in the methods that have both. The methods disagree on it if two put it in opposite orders, each by more than any stated margin, and it's otherwise too close to tell if one is within that margin. Signs are counted likewise. A percentage is null where the mean size is within the margin. Agreement between methods doesn't show that they're right.", "quantities": [{"quantity": "the energy to take up the last ligand from its acid, in eV", "methods_and_checks": ["A model of a step in thermal atomic layer etching. Materials and reagents are varied systematically, so this pair needn't be a known or workable etch. Each value is the energy of its equation's right side less the left, so a large positive one is a very unfavourable step. What isn't in square brackets is a gas. Each gas is the one written molecule, though some would condense or form dimers, as those of Al and Ga do strongly. Plane-wave PAW DFT, with no zero-point terms. Learned potentials proposed the structures, r²SCAN+rVV10 converged them, and any other method is a single point on those. RPBE has no dispersion term, so can put a state that dispersion binds, as it does a large adsorbed molecule, far too high. This sort missed our check against the temperatures at which chlorosilanes and TiCl₄ begin to etch fluoride powders, which tests only an order. Over 17 cases, the energy of an atom's whole removal from one flat face in r²SCAN+rVV10 put 28 of 38 like pairs (74%) in the measured order, where the mark was 75% and chance gives 50%. Those cases rest on seven slabs, and no other ligand or sort of surface was tested. With two or more ligands on the atom, one search alone can miss a far lower form. "], "members": [{"member": "1", "note": "[surface] + CH₃OH → [La with 1 OCH₃] + HCl.", "r²SCAN+rVV10": 0.5, "HSE06-D3(BJ)": 0.6, "rev-vdW-DF2": 0.44, "RPBE": 0.61, "ωB97M-V": 0.51}, {"member": "2", "note": "[La with 1 OCH₃] + CH₃OH → [La with 2 OCH₃] + HCl.", "r²SCAN+rVV10": 0.46, "HSE06-D3(BJ)": 0.61, "rev-vdW-DF2": 0.41, "RPBE": 0.68, "ωB97M-V": 0.46}, {"member": "3", "note": "[La with 2 OCH₃] + CH₃OH → [La with 3 OCH₃] + HCl. With 3 OCH₃, a ligand is mainly bonded to a neighbouring La atom.", "r²SCAN+rVV10": 0.68, "HSE06-D3(BJ)": 0.77, "rev-vdW-DF2": 0.61, "RPBE": 0.78, "ωB97M-V": 0.71}], "agreement": {"margin": 0.03, "all methods but RPBE": {"on_each_member's_sign": {"agree": 3, "disagree": 0}, "on_each_pair's_order": {"agree": 2, "disagree": 0, "too_close_to_tell": 1}}, "all methods": {"on_each_member's_sign": {"agree": 3, "disagree": 0}, "on_each_pair's_order": {"agree": 2, "disagree": 1}}, "HSE06-D3(BJ) against r²SCAN+rVV10": {"on_each_member's_sign": {"agree": 3, "disagree": 0}, "on_each_pair's_order": {"agree": 2, "disagree": 0, "too_close_to_tell": 1}, "mean_difference": 0.113, "mean_absolute_difference_as_percent_of_the_mean_size": 20.7, "mean_absolute_difference_in_changes_between_members_as_percent_of_their_mean_size": 27.3}, "rev-vdW-DF2 against r²SCAN+rVV10": {"on_each_member's_sign": {"agree": 3, "disagree": 0}, "on_each_pair's_order": {"agree": 2, "disagree": 0, "too_close_to_tell": 1}, "mean_difference": -0.06, "mean_absolute_difference_as_percent_of_the_mean_size": 11.0, "mean_absolute_difference_in_changes_between_members_as_percent_of_their_mean_size": 9.1}, "ωB97M-V against r²SCAN+rVV10": {"on_each_member's_sign": {"agree": 3, "disagree": 0}, "on_each_pair's_order": {"agree": 3, "disagree": 0}, "mean_difference": 0.0133, "mean_absolute_difference_as_percent_of_the_mean_size": 2.4, "mean_absolute_difference_in_changes_between_members_as_percent_of_their_mean_size": 13.6}, "RPBE against r²SCAN+rVV10": {"on_each_member's_sign": {"agree": 3, "disagree": 0}, "on_each_pair's_order": {"agree": 2, "disagree": 1}, "mean_difference": 0.143, "mean_absolute_difference_as_percent_of_the_mean_size": 26.2, "mean_absolute_difference_in_changes_between_members_as_percent_of_their_mean_size": 54.5}}}, {"quantity": "the energy for the atom to leave with its ligands, in eV", "methods_and_checks": ["A model of a step in thermal atomic layer etching. Materials and reagents are varied systematically, so this pair needn't be a known or workable etch. Each value is the energy of its equation's right side less the left, so a large positive one is a very unfavourable step. What isn't in square brackets is a gas. Each gas is the one written molecule, though some would condense or form dimers, as those of Al and Ga do strongly. Plane-wave PAW DFT, with no zero-point terms. Learned potentials proposed the structures, r²SCAN+rVV10 converged them, and any other method is a single point on those. RPBE has no dispersion term, so can put a state that dispersion binds, as it does a large adsorbed molecule, far too high. This sort missed our check against the temperatures at which chlorosilanes and TiCl₄ begin to etch fluoride powders, which tests only an order. Over 17 cases, the energy of an atom's whole removal from one flat face in r²SCAN+rVV10 put 28 of 38 like pairs (74%) in the measured order, where the mark was 75% and chance gives 50%. Those cases rest on seven slabs, and no other ligand or sort of surface was tested. With two or more ligands on the atom, one search alone can miss a far lower form. "], "members": [{"member": "1", "note": "[La with 1 OCH₃] → [vacancy] + LaCl₂(OCH₃).", "r²SCAN+rVV10": 4.86, "HSE06-D3(BJ)": 4.96, "rev-vdW-DF2": 4.4, "RPBE": 2.0, "ωB97M-V": 5.35}, {"member": "2", "note": "[La with 2 OCH₃] → [vacancy] + LaCl(OCH₃)₂.", "r²SCAN+rVV10": 5.01, "HSE06-D3(BJ)": 4.99, "rev-vdW-DF2": 4.51, "RPBE": 1.9, "ωB97M-V": 5.49}, {"member": "3", "note": "[La with 3 OCH₃] → [vacancy] + La(OCH₃)₃. With 3 OCH₃, a ligand is mainly bonded to a neighbouring La atom.", "r²SCAN+rVV10": 5.12, "HSE06-D3(BJ)": 5.04, "rev-vdW-DF2": 4.58, "RPBE": 1.87, "ωB97M-V": 5.59}], "agreement": {"margin": 0.03, "all methods but RPBE": {"on_each_member's_sign": {"agree": 3, "disagree": 0}, "on_each_pair's_order": {"agree": 2, "disagree": 0, "too_close_to_tell": 1}}, "all methods": {"on_each_member's_sign": {"agree": 3, "disagree": 0}, "on_each_pair's_order": {"agree": 0, "disagree": 2, "too_close_to_tell": 1}}, "HSE06-D3(BJ) against r²SCAN+rVV10": {"on_each_member's_sign": {"agree": 3, "disagree": 0}, "on_each_pair's_order": {"agree": 2, "disagree": 0, "too_close_to_tell": 1}, "mean_difference": 0.0, "mean_absolute_difference_as_percent_of_the_mean_size": 1.3, "mean_absolute_difference_in_changes_between_members_as_percent_of_their_mean_size": 69.2}, "rev-vdW-DF2 against r²SCAN+rVV10": {"on_each_member's_sign": {"agree": 3, "disagree": 0}, "on_each_pair's_order": {"agree": 3, "disagree": 0}, "mean_difference": -0.5, "mean_absolute_difference_as_percent_of_the_mean_size": 10.0, "mean_absolute_difference_in_changes_between_members_as_percent_of_their_mean_size": 30.8}, "ωB97M-V against r²SCAN+rVV10": {"on_each_member's_sign": {"agree": 3, "disagree": 0}, "on_each_pair's_order": {"agree": 3, "disagree": 0}, "mean_difference": 0.48, "mean_absolute_difference_as_percent_of_the_mean_size": 9.6, "mean_absolute_difference_in_changes_between_members_as_percent_of_their_mean_size": 7.7}, "RPBE against r²SCAN+rVV10": {"on_each_member's_sign": {"agree": 3, "disagree": 0}, "on_each_pair's_order": {"agree": 0, "disagree": 2, "too_close_to_tell": 1}, "mean_difference": -3.07, "mean_absolute_difference_as_percent_of_the_mean_size": 61.5, "mean_absolute_difference_in_changes_between_members_as_percent_of_their_mean_size": 150.0}}}, {"quantity": "the energy of the whole removal from this site, in eV", "methods_and_checks": ["A model of a step in thermal atomic layer etching. Materials and reagents are varied systematically, so this pair needn't be a known or workable etch. Each value is the energy of its equation's right side less the left, so a large positive one is a very unfavourable step. What isn't in square brackets is a gas. Each gas is the one written molecule, though some would condense or form dimers, as those of Al and Ga do strongly. Plane-wave PAW DFT, with no zero-point terms. Learned potentials proposed the structures, r²SCAN+rVV10 converged them, and any other method is a single point on those. RPBE has no dispersion term, so can put a state that dispersion binds, as it does a large adsorbed molecule, far too high. This sort missed our check against the temperatures at which chlorosilanes and TiCl₄ begin to etch fluoride powders, which tests only an order. Over 17 cases, the energy of an atom's whole removal from one flat face in r²SCAN+rVV10 put 28 of 38 like pairs (74%) in the measured order, where the mark was 75% and chance gives 50%. Those cases rest on seven slabs, and no other ligand or sort of surface was tested. With two or more ligands on the atom, one search alone can miss a far lower form. "], "members": [{"member": "1", "note": "[surface] + CH₃OH → [vacancy] + LaCl₂(OCH₃) + HCl.", "r²SCAN+rVV10": 5.36, "HSE06-D3(BJ)": 5.56, "rev-vdW-DF2": 4.85, "RPBE": 2.61, "ωB97M-V": 5.85}, {"member": "2", "note": "[surface] + 2 CH₃OH → [vacancy] + LaCl(OCH₃)₂ + 2 HCl.", "r²SCAN+rVV10": 5.97, "HSE06-D3(BJ)": 6.19, "rev-vdW-DF2": 5.36, "RPBE": 3.19, "ωB97M-V": 6.47}, {"member": "3", "note": "[surface] + 3 CH₃OH → [vacancy] + La(OCH₃)₃ + 3 HCl.", "r²SCAN+rVV10": 6.76, "HSE06-D3(BJ)": 7.01, "rev-vdW-DF2": 6.05, "RPBE": 3.93, "ωB97M-V": 7.26}], "agreement": {"margin": 0.03, "all methods but RPBE": {"on_each_member's_sign": {"agree": 3, "disagree": 0}, "on_each_pair's_order": {"agree": 3, "disagree": 0}}, "all methods": {"on_each_member's_sign": {"agree": 3, "disagree": 0}, "on_each_pair's_order": {"agree": 3, "disagree": 0}}, "HSE06-D3(BJ) against r²SCAN+rVV10": {"on_each_member's_sign": {"agree": 3, "disagree": 0}, "on_each_pair's_order": {"agree": 3, "disagree": 0}, "mean_difference": 0.223, "mean_absolute_difference_as_percent_of_the_mean_size": 3.7, "mean_absolute_difference_in_changes_between_members_as_percent_of_their_mean_size": 3.6}, "rev-vdW-DF2 against r²SCAN+rVV10": {"on_each_member's_sign": {"agree": 3, "disagree": 0}, "on_each_pair's_order": {"agree": 3, "disagree": 0}, "mean_difference": -0.61, "mean_absolute_difference_as_percent_of_the_mean_size": 10.1, "mean_absolute_difference_in_changes_between_members_as_percent_of_their_mean_size": 14.3}, "ωB97M-V against r²SCAN+rVV10": {"on_each_member's_sign": {"agree": 3, "disagree": 0}, "on_each_pair's_order": {"agree": 3, "disagree": 0}, "mean_difference": 0.497, "mean_absolute_difference_as_percent_of_the_mean_size": 8.2, "mean_absolute_difference_in_changes_between_members_as_percent_of_their_mean_size": 0.7}, "RPBE against r²SCAN+rVV10": {"on_each_member's_sign": {"agree": 3, "disagree": 0}, "on_each_pair's_order": {"agree": 3, "disagree": 0}, "mean_difference": -2.79, "mean_absolute_difference_as_percent_of_the_mean_size": 46.2, "mean_absolute_difference_in_changes_between_members_as_percent_of_their_mean_size": 5.7}}}, {"quantity": "the energy of the whole removal from the bulk crystal, in eV", "methods_and_checks": ["A model of a step in thermal atomic layer etching. Materials and reagents are varied systematically, so this pair needn't be a known or workable etch. Each value is the energy of its equation's right side less the left, so a large positive one is a very unfavourable step. What isn't in square brackets is a gas. Each gas is the one written molecule, though some would condense or form dimers, as those of Al and Ga do strongly. Plane-wave PAW DFT, with no zero-point terms. Learned potentials proposed the structures, r²SCAN+rVV10 converged them, and any other method is a single point on those. RPBE has no dispersion term, so can put a state that dispersion binds, as it does a large adsorbed molecule, far too high. This sort missed our check against the temperatures at which chlorosilanes and TiCl₄ begin to etch fluoride powders, which tests only an order. Over 17 cases, the energy of an atom's whole removal from one flat face in r²SCAN+rVV10 put 28 of 38 like pairs (74%) in the measured order, where the mark was 75% and chance gives 50%. Those cases rest on seven slabs, and no other ligand or sort of surface was tested. With two or more ligands on the atom, one search alone can miss a far lower form. "], "members": [{"member": "1", "note": "[La's share of the crystal] + CH₃OH → LaCl₂(OCH₃) + HCl.", "r²SCAN+rVV10": 3.92, "HSE06-D3(BJ)": 4.11, "rev-vdW-DF2": 3.52, "RPBE": 1.9, "ωB97M-V": 4.21}, {"member": "2", "note": "[La's share of the crystal] + 2 CH₃OH → LaCl(OCH₃)₂ + 2 HCl.", "r²SCAN+rVV10": 4.53, "HSE06-D3(BJ)": 4.75, "rev-vdW-DF2": 4.04, "RPBE": 2.47, "ωB97M-V": 4.82}, {"member": "3", "note": "[La's share of the crystal] + 3 CH₃OH → La(OCH₃)₃ + 3 HCl.", "r²SCAN+rVV10": 5.32, "HSE06-D3(BJ)": 5.56, "rev-vdW-DF2": 4.73, "RPBE": 3.22, "ωB97M-V": 5.62}], "agreement": {"margin": 0.03, "all methods but RPBE": {"on_each_member's_sign": {"agree": 3, "disagree": 0}, "on_each_pair's_order": {"agree": 3, "disagree": 0}}, "all methods": {"on_each_member's_sign": {"agree": 3, "disagree": 0}, "on_each_pair's_order": {"agree": 3, "disagree": 0}}, "HSE06-D3(BJ) against r²SCAN+rVV10": {"on_each_member's_sign": {"agree": 3, "disagree": 0}, "on_each_pair's_order": {"agree": 3, "disagree": 0}, "mean_difference": 0.217, "mean_absolute_difference_as_percent_of_the_mean_size": 4.7, "mean_absolute_difference_in_changes_between_members_as_percent_of_their_mean_size": 3.6}, "rev-vdW-DF2 against r²SCAN+rVV10": {"on_each_member's_sign": {"agree": 3, "disagree": 0}, "on_each_pair's_order": {"agree": 3, "disagree": 0}, "mean_difference": -0.493, "mean_absolute_difference_as_percent_of_the_mean_size": 10.7, "mean_absolute_difference_in_changes_between_members_as_percent_of_their_mean_size": 13.6}, "ωB97M-V against r²SCAN+rVV10": {"on_each_member's_sign": {"agree": 3, "disagree": 0}, "on_each_pair's_order": {"agree": 3, "disagree": 0}, "mean_difference": 0.293, "mean_absolute_difference_as_percent_of_the_mean_size": 6.4, "mean_absolute_difference_in_changes_between_members_as_percent_of_their_mean_size": 0.7}, "RPBE against r²SCAN+rVV10": {"on_each_member's_sign": {"agree": 3, "disagree": 0}, "on_each_pair's_order": {"agree": 3, "disagree": 0}, "mean_difference": -2.06, "mean_absolute_difference_as_percent_of_the_mean_size": 44.9, "mean_absolute_difference_in_changes_between_members_as_percent_of_their_mean_size": 5.7}}}]}